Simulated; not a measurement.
{"formula": "NiGaCrO4", "space_group": "P4_122", "property": "electric field gradients and quadrupole couplings", "method": {"name": "r²SCAN+U (U = 2.4 eV on Ni and 1 eV on Cr)", "program": "our DFT code", "known_error": "In our tests on 74 crystals, none a known magnet or with a U, 83 quadrupole couplings lay typically 10% from the measured ones, but small ones can be far off, and in four salts with nearly degenerate d orbitals Fe's Mössbauer splittings were mostly 1.6 to 3 times too large."}, "notes": ["The gradients are for atoms at rest. Vzz is the tensor's principal value of largest size. A coupling is the size of eQVzz/h, for the isotope's tabulated quadrupole moment Q (Stone, IAEA, INDC(NDS)-0833, 2021). A site's number counts its element's sites in the structure's order.", "The gradient at Ni is less sure than the known error says. In our repeats of gradients over 0.3 × 10²¹ V/m² that passed our other checks, our DFT code's and VASP's sizes differed by over a quarter at 17 of 48 sites of Ni and 12 of 44 of Ir, against 4% of all others.", "The gradients are those of the magnetic state, whose order, uneven filling of the orbitals or slight distortion can give a site a gradient or an asymmetry that the structure's symmetry forbids. Where it makes a site's atoms differ, the largest is given. An NQR line leaves out the hyperfine field of that order, which would split it.", "The remaining notes are on the crystal's structure and ground state.", "In our tests on oxides, the gap in r²SCAN with a U missed measured ones by 0.5 eV on average, and was about as often too wide as too narrow.", "r²SCAN+U can choose the wrong magnetic order, or give one to a crystal that really has none."], "caution": "Some of these results are doubtful; see the notes after them.", "values": {"sites": {"Ni": {"Vzz_1e21_V_per_m2": -0.35, "asymmetry": 0.16, "isotope": "61Ni", "quadrupole_coupling_size_MHz": 1.39, "highest_NQR_line_MHz": 0.696}, "Ga": {"Vzz_1e21_V_per_m2": -2.01, "asymmetry": 0.92, "Vzz_axis": "at 33° to its shortest bond (to O)", "isotope": "69Ga", "quadrupole_coupling_size_MHz": 8.3, "highest_NQR_line_MHz": 4.7}, "Cr": {"Vzz_1e21_V_per_m2": 0.55, "asymmetry": 0.67, "isotope": "53Cr", "quadrupole_coupling_size_MHz": 2.0, "highest_NQR_line_MHz": 1.07}, "O1": {"Vzz_1e21_V_per_m2": 6.47, "asymmetry": 0.29, "isotope": "17O", "quadrupole_coupling_size_MHz": 4.01, "highest_NQR_line_MHz": 1.18}, "O2": {"Vzz_1e21_V_per_m2": 5.74, "asymmetry": 0.37, "isotope": "17O", "quadrupole_coupling_size_MHz": 3.56, "highest_NQR_line_MHz": 1.04}}}, "structure": {"cell": {"a": 5.854, "c": 8.258}, "sites": [["Ni", "4a", 0, 0.247, 0], ["Ga", "4c", 0.2503, 0.2503, 0.375], ["Cr", "4b", 0.5, 0.2481, 0], ["O", "8d", 0.0121, 0.2583, 0.7508], ["O", "8d", 0.2579, 0.4904, 0.9912]], "relaxed_in": "r²SCAN+U (U = 2.4 eV on Ni and 1 eV on Cr)", "starting_structure": "a calculated one from the Open Quantum Materials Database"}, "ground_state": {"method": "r²SCAN+U", "program": "our DFT code", "energy_above_hull_meV_per_atom": 0, "magnetic_order": "antiferromagnetic"}, "notes_on_the_results": {"notes": ["By Löwdin's projections, Ga's p orbital along the axis of Vzz holds 0.44 electrons, and the two across it 0.43 each on average. These counts move charge from anions to cations, so they compare only between sites with like neighbours, and to about 0.03 electron. In our tests an imbalance of under 0.2 electron followed the gradient poorly.", "Where the asymmetry is near 1, Vzz's sign and axis say little."]}, "run_times": {"this_property": ["Our DFT code, r²SCAN+U single point with electric field gradients (56 atoms, 96 k-points, spin-polarised): 2.4 min on 16 vCPUs (AMD EPYC).", "Our DFT code, r²SCAN+U single point (56 atoms, 96 k-points, spin-polarised): 2.9 min on 16 vCPUs (AMD EPYC).", "Together these used 85 vCPU-minutes."]}}